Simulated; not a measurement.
{"formula": "Sr5Ge2N6", "space_group": "C2/c", "property": "surface energy and band edges", "of": {"face": "(1 1 0)", "termination": "N, with Sr at 0.09 Å, GeN at 0.23 Å, Sr at 0.39 Å, N at 0.48 Å and Sr at 0.84 Å beneath it as cut"}, "method": {"name": "r²SCAN on a slab, with HSE06 for the band edges that are marked so", "program": "dft", "known_error": "In our tests on ten faces, ionisation energies were on average 0.4 eV off in HSE06 and 0.8 in r²SCAN, and up to 1.1 and 1.7 too low (MgO), and seven faces' affinities 0.3 and 0.4 eV off on average, and up to 0.9 and 1.2; the surface energy is untested."}, "notes": ["The band edges are the crystal's own, and leave out the face's states in the gap.", "The cut breaks 14.6 Sr–N (2.49 to 3.09 Å) and 2.4 Ge–N (1.98 Å) bonds per nm², besides 2.4 Sr–N (3.31 Å) contacts, for the two new faces together.", "The slab is bare and stoichiometric. A learned potential (PET-OMat) chose its cut and starting positions, from which r²SCAN relaxed it, with its middle held. A reconstruction may have been missed.", "The remaining notes are on the crystal's structure and ground state.", "The gap in r²SCAN is typically 20 to 30% too narrow, by our tests."], "structure": {"cell": {"a": 10.381, "b": 6.556, "c": 13.561, "beta": 100.17}, "sites": [["Sr", "4e", 0, 0.1215, 0.25], ["Sr", "8f", 0.0581, 0.2344, 0.9968], ["Sr", "8f", 0.1553, 0.4122, 0.7155], ["Ge", "8f", 0.223, 0.3746, 0.4239], ["N", "8f", 0.0564, 0.4613, 0.373], ["N", "8f", 0.1484, 0.0435, 0.6483], ["N", "8f", 0.2169, 0.0744, 0.4364]], "relaxed_in": "r²SCAN", "starting_structure": "a calculated one from the Materials Project", "slab": {"atoms": 78, "thickness_A": 16.6, "surface_cell": {"a": 6.14, "b": 13.56, "gamma": 98.6}}}, "values": {"surface_energy_J_per_m2": 0.87, "ionisation_energy_eV": 2.72, "electron_affinity_eV": 0.86, "ionisation_energy_hse06_eV": 3.13, "electron_affinity_hse06_eV": 0.62, "gap_at_face_eV": 1.2, "empty_surface_states_below_conduction_bottom_eV": 0.66, "tensile_surface_stress_averaged_over_directions_N_per_m": -0.3, "outer_atoms_move_out_from_slab_middle_A": {"N": -0.29}}, "ground_state": {"method": "r²SCAN", "program": "dft", "energy_above_hull_meV_per_atom": 0, "magnetic_order": "none"}, "run_times": {"this_property": ["The learned potential PET-OMat, first guess at the structure, which DFT may not use (26 atoms): 12 s on 4 vCPUs (Intel Xeon).", "The learned potential PET-OMat, screening and relaxations of candidate slabs, 5 runs: from 67 s (at most 128 atoms, 1 face) to 9.7 min (at most 128 atoms, 13 faces) on 16 vCPUs, summing to 19 min.", "r²SCAN relaxation in a fixed cell, 8 runs (cell with vacuum): from 14 s (26 atoms, 9 k-points, 7 steps) to 3.2 min (104 atoms, 12 k-points, 7 steps) on 16 vCPUs (AMD EPYC), summing to 7.6 min.", "r²SCAN single point, 9 runs: from 11 s (26 atoms, 16 k-points, cell with vacuum) to 2.2 min (104 atoms, 15 k-points, cell with vacuum) on 16 vCPUs (AMD EPYC), summing to 6.6 min.", "r²SCAN single point, 6 runs: from 18 s (26 atoms, 4 k-points, cell with vacuum) to 43 s (26 atoms, 40 k-points) on 4 vCPUs, summing to 3.3 min.", "r²SCAN single point with band energies, 4 runs (cell with vacuum): from 40 s (52 atoms, 16 k-points, bands at 20 k-points) to 2.8 min (104 atoms, 15 k-points, bands at 14 k-points) on 16 vCPUs (AMD EPYC), summing to 6.7 min.", "r²SCAN single point with band energies, 2 runs (26 atoms, bands at 1 k-point): 10 s (24 k-points) and 18 s (30 k-points) on 4 vCPUs (AMD EPYC).", "HSE06 single point with band energies (26 atoms, 30 k-points, bands at 3 k-points): 51 s on 16 vCPUs (AMD EPYC).", "HSE06 single point, 3 runs (cell with vacuum): from 3.5 min (26 atoms, 4 k-points) to 11 min (52 atoms, 2 k-points) on 16 vCPUs (AMD EPYC), summing to 25 min.", "Together these used 18 vCPU-hours.", "These runs were for 4 cuts of its faces together."]}}